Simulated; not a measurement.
{"formula": "Be2B", "space_group": "Fm-3m", "property": "relaxed structure and ground state", "method": {"name": "HSEsol", "program": "dft", "in_general": "The crystal is relaxed with density functional theory in a plane-wave PAW code, using HSEsol, a hybrid of PBEsol with a quarter of exact exchange at short range, with spin. DFT starts from a learned potential's guess (PET-MAD or PET-OMat) where that lies near the starting structure, and from the starting structure too where the guess goes far. A few collinear magnetic orders are tried wherever a moment survives, and the relaxation keeps the starting symmetry unless such an order lowers it. All this is at 0 K, for perfectly ordered crystals, without zero-point energy, spin–orbit coupling, a Hubbard U or long-range dispersion forces. Here r²SCAN relaxes each crystal first and searches its magnetic orders. HSEsol then relaxes it again on a coarser k-mesh, and its energy is corrected to the usual mesh by the change that r²SCAN shows between the two. In HSE06, where we tested it, that leaves an error of about 2 meV per atom in an insulator, and up to 20 in a metal. Where both functionals give a crystal no moments and a gap of over 0.15 eV, and r²SCAN shows that the coarser mesh displaces its structure, that is corrected in the same way.", "caveats": ["HSEsol keeps HSE06's screening length, which HSE06's authors chose partly by its agreement with 13 solids' measured band gaps."]}, "notes": ["HSEsol began from r²SCAN's result, and ran on a coarser k-mesh. Its energy is corrected to the usual mesh by the change that r²SCAN shows between the two, which in a metal leaves it uncertain by 5 to 20 meV per atom."], "structure": {"cell": {"a": 4.548}, "sites": [["Be", "8c", 0.25, 0.25, 0.25], ["B", "4a", 0, 0, 0]], "relaxed_in": "HSEsol", "starting_structure": "a measured one from the Crystallography Open Database", "before_relaxation": {"space_group": "Fm-3m", "cell": {"a": 4.67}, "sites": [["Be", "8c", 0.25, 0.25, 0.25], ["B", "4a", 0, 0, 0]]}}, "values": {"volume_Å3_per_atom": 7.84, "density_g_per_cm3": 2.04, "formation_energy_eV_per_atom": 0.094, "band_gap_eV": 0.0, "magnetic_order": "none"}, "measured": ["Measured at an unlisted temperature: a = 4.670 Å (Wyckoff, Crystal Structures, volume 1, 1963; COD 9009052). The relaxed volume is 7.6% smaller."], "notes_on_the_results": {"notes": ["Relaxed Be₂B: space group Fm-3m, 3 atoms in the primitive cell, 7.84 Å³ per atom, 2.04 g/cm³", "Neighbours: Be has 4 B at 1.97 Å and 6 Be at 2.27 Å [BeB₄ tetrahedron]. B has 8 Be at 1.97 Å [BBe₈ cube].", "Formation energy: 0.094 eV per atom, from hcp Be (space group P6_3/mmc) and α-rhombohedral B (space group R-3m).", "Magnetism: no moments.", "r²SCAN had relaxed the crystal to 7.96 Å³ per atom.", "Band gap (HSEsol): none, so it is a metal."]}, "run_times": {"this_calculation": ["r²SCAN single point, 5 runs (3 atoms): from 1 s (11×11×11 k-mesh, light settings) to 3 s (21×21×21 k-mesh) on 4 vCPUs, summing to 10 s.", "r²SCAN relaxation, 2 runs (3 atoms, 4 steps): 3 s (12×12×12 k-mesh) and 4 s (21×21×21 k-mesh) on 4 vCPUs.", "HSEsol relaxation (3 atoms, 10×10×10 k-mesh, 4 steps): 21 s on 16 vCPUs (Intel Xeon).", "Together these used 6.7 vCPU-minutes."]}}